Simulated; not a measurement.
{"material": "amorphous As₄₂Se₅₈", "family": "infrared chalcogenide glasses", "design": {"base": "As", "second": "Se", "second_percent": 58, "third": null, "third_percent": 0, "fourth": null, "fourth_percent": 0}, "nominal_atomic_percent": {"As": 42.0, "Se": 58.0}, "method": "One cell of this glass, which learned potentials quenched from the melt and DFT then relaxed. One cell's values scatter about the glass's. The melts were cooled under a load, which was chosen to bring six trial glasses near their measured densities. So fast a quench leaves more disorder than a real glass has, and the composition may really crystallise or unmix. VASP then calculated the cells in r²SCAN+rVV10 at one k-point, without spin. A cell counts as relaxed if no force is over 0.15 eV/Å. A learned potential proposes how the ions follow a strain or a field, and directions in which it slides are pinned. That can leave one cell's modulus a fifth too high. The moduli are Voigt's averages, an upper bound. Neighbours are counted within 0.4 Å of the sum of their covalent radii but not across four-membered rings, and their means are over the atoms. The mean bond length averages each kind of bond's median. The formation energy is from the elements' crystals and molecules, whose runs had their own cutoff and k-meshes, with no correction. The electrons' responses are plain r²SCAN's. The spectrum is of independent electrons on a finer mesh, with the empty bands raised by HSE06's shift. Tauc's line is fitted where α is 100,000 to 400,000 per cm. The index is at 1550 nm, from that spectrum alone. The index leaves out the defects' absorption, below the Tauc gap or under 0.25 eV in r²SCAN. A nearly gapless cell's index can be a fifth from the others'.", "check_against_measurements": {"summary": "Against measurements on chalcogenide films and glasses, this method's mean error, and its root-mean-square error in a change, were: density 3% low and 4% (32 cases, and 1 with no value); Young's modulus 14% low and 20% (32 cases); index 7% high and 11% (18 cases); dielectric constant κ 4% high and 24% (8 cases, and 2 with no value); Tauc gap 22% low and 29% (27 cases). Over amorphous materials of all sorts, they were 1% high and 2% for 50 bond lengths, and 1% high and 13% for 53 coordination numbers. Between like materials the Tauc gap did no better than predicting no change. There were too few cases to judge dielectric constant κ. No formation energy or thermal conductivity was compared.", "properties": {"density": {"bar": "met", "least_change_taken_as_resolved": "10%"}, "Young's modulus": {"bar": "missed, with an error in a change of 20%, against a bar of 13% and 44% for predicting no change", "least_change_taken_as_resolved": "22%"}, "refractive index": {"bar": "missed, with an error in a change of 11%, against a bar of 3.5% and 22% for predicting no change", "least_change_taken_as_resolved": "13%"}, "mean bond length": {"bar": "missed, with an error in a change of 2.7% among films, against a bar of 2% and 22% for predicting no change", "least_change_taken_as_resolved": "4%"}, "mean coordination number": {"bar": "missed, with an error in a change of 13% (15% among films), against a bar of 10% and 69% for predicting no change", "least_change_taken_as_resolved": "17%"}}, "failed": {"Tauc gap, between like materials": "an error in a change of 29%, against a bar of 9% and 24% for predicting no change"}}, "atoms_in_the_cell": {"As": 42, "Se": 58}, "density_g_per_cm3": 4.504, "youngs_modulus_gpa": 17.264, "mean_coordination": 2.42, "mean_bond_length_angstrom": 2.43, "formation_energy_ev_per_atom": -0.034, "static_dielectric_constant": 12.299, "refractive_index": 2.933, "tauc_gap_ev": 1.558, "bulk_modulus_gpa": 13.788, "shear_modulus_gpa": 6.684, "electronic_dielectric_constant": 8.73, "hse06_gap_between_levels_at_gamma_ev": 0.804, "failures": [], "structure_from_the_learned_potential": {"cubic_cell_side_angstrom": 14.238, "positions_angstrom": {"As": [[6.448, 5.621, 12.415], [10.134, 2.845, 4.024], [0.547, 2.782, 3.994], [5.883, 13.985, 1.862], [7.341, 1.489, 6.167], [14.048, 7.586, 6.672], [6.263, 1.067, 13.177], [9.079, 2.192, 0.928], [1.697, 13.83, 10.421], [5.005, 8.752, 6.217], [13.116, 8.949, 0.923], [4.016, 13.476, 7.608], [9.653, 4.111, 7.653], [6.868, 7.322, 9.157], [6.463, 9.106, 0.904], [5.855, 12.301, 4.889], [9.266, 9.6, 12.07], [2.866, 5.33, 7.611], [0.996, 8.225, 12.234], [3.502, 2.734, 4.748], [2.551, 9.696, 0.934], [3.757, 4.233, 0.321], [11.226, 11.384, 3.185], [13.613, 7.422, 9.132], [9.678, 9.158, 0.265], [8.504, 12.855, 11.869], [10.191, 7.605, 7.987], [0.622, 10.964, 3.915], [10.869, 2.216, 10.454], [12.923, 14.116, 12.187], [12.953, 6.233, 3.441], [12.552, 5.307, 11.755], [7.486, 0.61, 9.604], [13.388, 1.364, 0.847], [3.071, 5.756, 11.334], [4.001, 5.114, 4.099], [9.508, 4.565, 12.978], [0.353, 14.223, 6.896], [11.313, 13.789, 5.515], [7.122, 6.886, 3.76], [5.733, 12.039, 8.734], [10.699, 6.042, 4.661]], "Se": [[6.822, 10.372, 5.951], [10.454, 6.514, 11.867], [1.016, 11.462, 1.546], [5.031, 4.384, 10.895], [4.812, 6.357, 14.042], [1.906, 4.461, 13.014], [8.271, 3.73, 5.613], [9.466, 4.247, 2.198], [8.26, 10.618, 1.539], [6.152, 4.757, 3.106], [11.673, 4.85, 6.509], [0.923, 5.509, 6.203], [9.115, 0.903, 3.007], [2.475, 4.998, 2.208], [11.706, 3.552, 13.231], [0.034, 12.324, 11.308], [3.107, 2.968, 7.101], [6.782, 2.829, 0.518], [6.435, 7.858, 11.488], [2.549, 9.981, 12.775], [9.867, 11.833, 5.126], [7.881, 12.995, 8.112], [1.043, 1.052, 2.349], [10.209, 8.2, 5.623], [2.418, 12.145, 8.846], [13.007, 9.08, 12.721], [6.318, 6.741, 6.054], [1.666, 4.744, 9.643], [12.442, 13.441, 0.249], [12.675, 12.763, 7.202], [6.279, 2.183, 8.163], [1.017, 7.843, 1.147], [4.822, 8.486, 8.619], [12.617, 13.347, 3.509], [13.399, 1.819, 5.822], [11.861, 9.088, 8.898], [4.329, 0.118, 0.102], [1.051, 8.943, 9.904], [5.155, 11.846, 2.552], [0.368, 1.434, 12.995], [3.578, 12.201, 5.601], [7.219, 10.868, 11.886], [1.635, 9.177, 6.595], [12.232, 4.061, 9.717], [10.251, 1.797, 8.1], [8.118, 7.339, 0.581], [12.788, 9.736, 4.073], [8.435, 9.096, 8.672], [10.55, 11.677, 12.264], [5.408, 8.368, 2.959], [1.817, 8.856, 4.267], [8.726, 3.176, 11.155], [12.007, 6.785, 1.289], [5.507, 13.719, 10.539], [5.557, 1.46, 4.533], [0.426, 1.119, 9.033], [12.914, 3.852, 2.852], [7.841, 13.727, 14.166]]}}, "structure_relaxed_by_dft": {"cubic_cell_side_angstrom": 14.176, "positions_angstrom": {"As": [[6.417, 5.478, 12.397], [10.062, 2.744, 3.903], [0.574, 2.766, 4.083], [4.087, 13.94, 2.03], [7.455, 1.589, 6.283], [14.15, 7.637, 6.573], [6.104, 0.989, 12.998], [8.856, 2.074, 0.82], [1.779, 13.945, 10.377], [5.01, 8.64, 6.11], [13.074, 8.95, 0.884], [4.113, 13.436, 7.525], [9.809, 4.136, 7.671], [6.891, 7.256, 9.108], [6.379, 9.211, 0.971], [5.763, 12.246, 4.553], [9.29, 9.532, 12.141], [2.974, 5.146, 7.666], [0.996, 8.167, 12.056], [3.63, 2.578, 4.741], [2.558, 9.521, 0.88], [3.695, 4.171, 0.395], [11.086, 11.315, 3.201], [13.577, 7.457, 8.998], [9.659, 9.134, 0.422], [8.404, 12.75, 11.854], [10.155, 7.643, 7.866], [0.635, 11.042, 3.716], [10.914, 2.317, 10.509], [12.894, 13.971, 12.17], [13.028, 6.291, 3.437], [12.626, 5.244, 11.903], [7.476, 0.547, 9.624], [13.274, 1.303, 0.995], [3.064, 5.691, 11.367], [4.084, 5.005, 4.153], [9.494, 4.575, 12.986], [0.362, 0.117, 6.945], [11.252, 13.675, 5.6], [7.142, 6.816, 3.666], [5.823, 11.882, 8.498], [10.798, 5.984, 4.614]], "Se": [[6.693, 10.423, 5.919], [10.572, 6.527, 12.024], [0.971, 11.304, 1.289], [4.932, 4.189, 10.987], [4.817, 6.268, 14.031], [1.805, 4.508, 13.079], [8.412, 3.823, 5.629], [9.431, 4.152, 2.095], [8.215, 10.608, 1.689], [6.184, 4.645, 3.087], [11.806, 4.971, 6.536], [1.148, 5.576, 6.13], [8.941, 0.854, 2.92], [2.515, 5.02, 2.304], [11.651, 3.474, 13.237], [0.368, 12.336, 11.502], [2.978, 2.785, 7.048], [6.555, 2.687, 0.482], [6.296, 7.717, 11.4], [2.726, 9.736, 12.642], [9.861, 11.678, 5.231], [7.876, 13.03, 7.901], [1.065, 1.019, 2.426], [10.092, 8.143, 5.472], [2.398, 12.238, 8.769], [13.03, 9.163, 12.606], [6.37, 6.674, 5.974], [1.636, 4.732, 9.628], [12.327, 13.362, 0.306], [12.791, 12.607, 7.092], [6.415, 2.335, 8.272], [0.955, 7.704, 1.07], [4.816, 8.317, 8.524], [12.416, 13.332, 3.479], [13.213, 1.81, 5.781], [11.84, 9.137, 8.701], [4.026, 14.174, 13.9], [0.977, 9.054, 9.813], [4.866, 11.617, 2.395], [0.183, 1.559, 12.994], [3.529, 12.345, 5.443], [7.174, 10.677, 11.948], [1.674, 9.354, 6.535], [12.291, 4.139, 9.76], [10.407, 1.838, 8.132], [7.982, 7.385, 0.538], [12.791, 9.722, 3.964], [8.404, 9.095, 8.64], [10.514, 11.622, 12.207], [5.383, 8.304, 3.002], [1.929, 9.032, 4.22], [8.761, 3.343, 11.047], [11.916, 6.781, 1.359], [5.532, 13.509, 10.408], [5.745, 1.405, 4.595], [0.199, 1.16, 9.115], [13.008, 3.908, 2.822], [7.697, 13.646, 14.011]]}}, "run_times": ["melt and quench on a learned NEP in LAMMPS, and an anneal on PET-MAD-S 1.6, 6 runs (100 atoms): 888 to 1,124 s each on 4 vCPUs (AMD EPYC).", "r²SCAN+rVV10 relaxation in VASP, 6 runs (100 atoms): 421 to 1,411 s each on 16 vCPUs (AMD EPYC, Intel Xeon).", "r²SCAN response to a field in VASP, 3 runs (100 atoms): 1,342 to 3,246 s each on 16 vCPUs (AMD EPYC).", "r²SCAN+rVV10 force constants in VASP, 3 runs (100 atoms): 529 to 800 s each on 16 vCPUs (AMD EPYC).", "r²SCAN+rVV10 elastic constants in VASP, 6 runs (100 atoms): 658 to 984 s each on 16 vCPUs (AMD EPYC, Intel Xeon).", "HSE06 levels in VASP, 4 runs (100 atoms): 150 to 220 s each on 16 vCPUs (AMD EPYC).", "r²SCAN optical spectrum in VASP, 4 runs (100 atoms): 362 to 926 s each on 16 vCPUs (AMD EPYC, Intel Xeon).", "r²SCAN response to a field in VASP, with no result: 5,145 s on 16 vCPUs (AMD EPYC)."]}